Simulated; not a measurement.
{"material": "amorphous SiO₂/largely crystalline HfO₂ with an oxide layer of 75% Ga and 25% Ge", "family": "dipole layers between amorphous silica and largely crystalline hafnia", "design": {"dopant": "Ge", "codopant": "Ga", "share": 75}, "added_cations_1e14_per_cm2": {"Ga": 5.44, "Ge": 1.81}, "method": "Learned potentials made this structure. NEP89 quenched the two films, and PET-MAD relaxed them, and then, with every mass set to 25 u, melted the middle of the stack at 5000 K, held it at 3200 K for 4.5 ps, cooled it to 1400 K in 9 ps and then to 100 K, and relaxed it. r²SCAN at 500 eV (PAW, Γ point, dipole correction) then relaxed it for up to 12 steps, towards 0.12 eV/Å. Atoms tagged 0 stayed where the potentials put them, and those tagged 2 moved as one body. The undoped stacks' and crystalline oxides' values were calculated beforehand in the DFT code, with the same PAW files. A threshold shift is the vacuum step of a blank, which is the same stack with a layer of HfO₂, less this stack's.", "check_against_measurements": "This method missed its check: for six elements, differences between mean shifts were 0.32 V off, where 0.25 was allowed and predicting no change gives 0.44. That supports a large change's direction, and not its size. The other quantities are unchecked. No measured shift was compared for Ga. No measured shift was compared for Ge.", "limits": "There is no silicon channel, gate metal or fixed charge, and the layer was put at the interface by hand. The potentials have no explicit long-range electrostatics. PET-MAD's energies favour large dipoles more than r²SCAN's do, so it probably exaggerates differences between layers. The slab's free faces can set its gap. The melt's height is fixed by an assumed volume for each oxide, which the added thickness mostly repeats.", "note": "This is one small glass. Its step scatters from glass to glass by 0.6 to 1.2 V, depending on the layer, so only the mean of many is a prediction. A state's shares are as the DFT code divides it among the atoms, and another division would give other shares.", "zero_of_the_shifts": "The blank only adds HfO₂ to HfO₂, which should shift nothing, yet its vacuum step lies 0.26 ± 0.05 V from that of the stack with no layer, for an unknown cause. So the zero of these shifts is unsure by about that much, and those from the blank were mostly more negative than the measured ones.", "threshold_shift_of_all_cells_V": {"mean": 0.175, "standard_error": 0.072, "cells": 128, "mean_from_the_stack_with_no_layer": 0.44}, "r2SCAN": {"vacuum_step_hafnia_less_silica_eV": -1.86, "slab_gap_eV": 3.678, "highest_filled_state_shares": {"O": 0.96, "Si": 0.0, "Hf": 0.04, "Ge": 0.0, "Ga": 0.0}, "lowest_empty_state_shares": {"O": 0.54, "Si": 0.01, "Hf": 0.17, "Ge": 0.05, "Ga": 0.24}, "threshold_shift_V": -0.139, "largest_force_left_eV_per_angstrom": 0.116, "dopants": {"Ga": {"effective_coordination_number": 4.0, "oxygen_bond_angstrom": 1.869, "share_of_its_oxygens_on_Si": 0.3, "share_of_its_oxygens_on_Hf": 0.7}, "Ge": {"effective_coordination_number": 3.96, "oxygen_bond_angstrom": 1.75, "share_of_its_oxygens_on_Si": 0.0, "share_of_its_oxygens_on_Hf": 0.88}}, "Si_O_Si_bridges": 43, "oxygens_on_one_Si": 10, "O_O_bonds": 0}, "HSE06_on_that_structure": {"vacuum_step_hafnia_less_silica_eV": -2.023, "slab_gap_eV": 4.807}, "structure_from_the_learned_potentials": {"cell_angstrom": [10.5, 10.5, 29.0], "elements": "O O O O Si O O Si O O O Si O O Si O O Si O O O O O O O O O O Si O Si O Si O O Si O Si O O O O Si O Si O O Si O O Si Si Si O O Si O O O O O Si Si O Si Si O Si Si Si O O O O O O O O O O O Hf Hf O Hf Hf O O O O O O O O O O O O O Hf O Hf O Hf O O O Hf O O O O Hf O O O O O Hf O Hf O Hf Hf Hf Hf Hf Hf Hf Hf O O O Hf Hf O O Hf O O O Hf O Hf Ge O O O Ga Ga Ga O Ga O Ga O Ga O O O O Ge O O O", "tags": "101111010100111100110011010010011000100010010101010101110000000101001001112111112221212111222121222222121211122211112212112111112122122222221112111111111111111111111", "positions_angstrom": [[0.783, 1.605, 10.19], [8.316, 8.392, 5.597], [2.105, 6.835, 13.863], [1.851, 0.868, 12.549], [1.977, 1.874, 11.277], [9.554, 3.311, 12.843], [6.318, 6.711, 5.418], [4.496, 4.909, 11.49], [1.421, 1.264, 5.672], [5.824, 1.302, 10.346], [6.534, 1.057, 6.097], [5.37, 5.598, 6.11], [4.093, 9.65, 10.299], [3.456, 4.388, 12.627], [8.76, 1.934, 13.118], [0.256, 5.549, 12.218], [9.181, 1.003, 5.738], [1.27, 0.757, 8.969], [4.738, 1.67, 12.725], [4.692, 6.324, 15.281], [0.269, 9.429, 5.873], [5.67, 9.144, 5.905], [9.106, 7.746, 12.459], [3.21, 7.566, 8.93], [2.613, 5.385, 7.713], [7.045, 6.77, 11.241], [7.86, 4.992, 8.274], [8.038, 2.604, 7.455], [6.303, 6.902, 12.653], [3.978, 0.631, 5.873], [2.709, 4.539, 6.329], [9.238, 6.392, 9.98], [2.781, 8.708, 10.006], [3.137, 3.019, 6.626], [5.168, 0.045, 8.17], [8.206, 8.943, 8.497], [1.57, 9.708, 9.529], [0.126, 0.5, 6.256], [1.202, 4.577, 5.737], [2.591, 0.856, 8.042], [3.327, 1.62, 10.352], [9.595, 8.329, 7.918], [6.825, 8.054, 6.18], [3.702, 9.509, 14.07], [2.78, 1.459, 6.541], [4.095, 5.287, 9.956], [8.992, 4.563, 5.935], [8.502, 7.435, 10.952], [10.44, 6.802, 5.944], [1.444, 3.344, 11.682], [10.389, 5.257, 6.417], [0.618, 0.2, 13.43], [3.793, 6.082, 8.554], [9.718, 0.674, 12.712], [9.653, 3.912, 10.296], [5.89, 2.203, 11.707], [3.939, 5.173, 5.441], [8.042, 10.459, 7.932], [7.034, 8.044, 7.808], [0.086, 0.824, 7.868], [4.993, 6.322, 7.51], [9.786, 8.22, 6.303], [7.77, 4.099, 6.925], [8.254, 8.818, 10.104], [9.235, 4.966, 9.144], [4.548, 0.562, 9.674], [6.305, 4.276, 6.266], [5.329, 0.082, 6.547], [10.478, 4.068, 11.73], [7.97, 1.132, 6.82], [10.423, 5.112, 8.052], [2.432, 7.965, 11.384], [9.897, 6.78, 14.836], [6.32, 8.778, 15.675], [5.784, 7.12, 23.528], [7.648, 0.437, 17.159], [8.817, 4.4, 15.948], [9.695, 7.024, 19.928], [8.976, 9.511, 15.038], [3.983, 8.562, 17.561], [8.546, 1.869, 21.765], [1.826, 8.866, 23.154], [4.412, 0.117, 22.055], [4.934, 1.531, 17.692], [9.66, 3.619, 22.054], [6.594, 4.894, 15.633], [5.824, 5.364, 21.572], [5.446, 5.35, 17.39], [9.786, 0.23, 19.926], [2.246, 4.858, 18.302], [8.226, 7.115, 23.58], [2.974, 0.117, 23.578], [3.297, 5.367, 21.766], [8.457, 1.81, 14.722], [0.533, 7.119, 23.526], [10.345, 3.673, 19.823], [5.784, 3.616, 23.529], [0.576, 8.865, 21.569], [2.974, 3.616, 23.582], [1.826, 5.366, 23.154], [8.225, 0.116, 23.578], [7.078, 8.866, 23.155], [7.366, 1.932, 12.316], [1.826, 1.865, 23.154], [4.358, 6.962, 19.93], [0.574, 5.367, 21.568], [4.226, 0.027, 19.958], [5.713, 5.465, 19.384], [1.715, 10.131, 19.073], [3.297, 1.868, 21.765], [8.548, 8.866, 21.765], [8.546, 5.368, 21.764], [0.831, 5.574, 19.407], [7.765, 4.919, 18.79], [1.68, 7.479, 19.379], [1.329, 4.726, 15.615], [8.225, 3.618, 23.582], [5.824, 1.859, 21.572], [5.416, 7.457, 16.876], [0.574, 1.858, 21.57], [3.235, 5.276, 14.366], [6.893, 3.095, 16.799], [7.077, 1.865, 23.156], [3.321, 8.734, 19.363], [8.454, 6.981, 18.245], [8.04, 7.907, 14.638], [0.404, 1.804, 19.342], [9.351, 0.649, 15.999], [4.411, 3.618, 22.058], [3.976, 1.87, 19.272], [2.974, 7.116, 23.579], [5.825, 8.865, 21.572], [6.553, 7.336, 18.686], [9.662, 0.118, 22.053], [7.077, 5.367, 23.156], [3.297, 8.867, 21.765], [0.534, 3.619, 23.524], [4.412, 7.119, 22.055], [5.784, 0.118, 23.528], [0.533, 0.117, 23.526], [7.606, 6.755, 16.344], [0.155, 8.939, 19.418], [9.467, 8.662, 17.867], [9.662, 7.118, 22.053], [6.342, 1.401, 16.694], [3.316, 3.306, 15.459], [4.838, 6.321, 12.333], [0.611, 0.732, 14.97], [0.286, 7.109, 13.141], [4.563, 2.361, 14.378], [8.51, 3.591, 17.688], [5.564, 0.949, 15.148], [2.662, 8.489, 13.089], [0.867, 9.073, 13.34], [5.412, 9.674, 14.354], [9.763, 2.176, 17.669], [2.297, 3.641, 16.963], [2.193, 2.242, 18.334], [10.193, 5.816, 17.648], [6.445, 8.468, 13.191], [4.642, 3.683, 19.856], [10.247, 5.436, 15.895], [7.072, 6.105, 13.869], [5.678, 3.797, 11.374], [5.589, 3.864, 14.394]]}, "structure_after_r2SCAN": {"cell_angstrom": [10.5, 10.5, 29.0], "elements": "O O O O Si O O Si O O O Si O O Si O O Si O O O O O O O O O O Si O Si O Si O O Si O Si O O O O Si O Si O O Si O O Si Si Si O O Si O O O O O Si Si O Si Si O Si Si Si O O O O O O O O O O O Hf Hf O Hf Hf O O O O O O O O O O O O O Hf O Hf O Hf O O O Hf O O O O Hf O O O O O Hf O Hf O Hf Hf Hf Hf Hf Hf Hf Hf O O O Hf Hf O O Hf O O O Hf O Hf Ge O O O Ga Ga Ga O Ga O Ga O Ga O O O O Ge O O O", "tags": "101111010100111100110011010010011000100010010101010101110000000101001001112111112221212111222121222222121211122211112212112111112122122222221112111111111111111111111", "positions_angstrom": [[0.882, 1.611, 10.211], [8.316, 8.392, 5.597], [2.357, 6.885, 13.711], [2.059, 1.014, 12.545], [2.114, 1.964, 11.226], [9.744, 3.38, 12.861], [6.318, 6.711, 5.418], [4.659, 4.789, 11.377], [1.421, 1.264, 5.672], [5.977, 1.203, 10.298], [6.534, 1.057, 6.097], [5.37, 5.598, 6.11], [4.076, 9.675, 10.306], [3.66, 4.213, 12.512], [8.973, 1.977, 13.12], [0.373, 5.628, 12.083], [9.181, 1.003, 5.738], [1.27, 0.757, 8.969], [5.018, 1.632, 12.654], [4.96, 6.525, 15.059], [0.269, 9.429, 5.873], [5.67, 9.144, 5.905], [9.253, 7.817, 12.303], [3.222, 7.558, 8.947], [2.613, 5.385, 7.713], [7.103, 6.759, 11.102], [7.86, 4.992, 8.274], [8.038, 2.604, 7.455], [6.382, 6.929, 12.517], [3.978, 0.631, 5.873], [2.709, 4.539, 6.329], [9.303, 6.423, 9.908], [2.772, 8.723, 9.982], [3.137, 3.019, 6.626], [5.168, 0.045, 8.17], [8.206, 8.943, 8.497], [1.554, 9.698, 9.506], [0.126, 0.5, 6.256], [1.202, 4.577, 5.737], [2.591, 0.856, 8.042], [3.473, 1.699, 10.311], [9.595, 8.329, 7.918], [6.825, 8.054, 6.18], [3.917, 9.618, 13.963], [2.78, 1.459, 6.541], [4.171, 5.243, 9.905], [8.992, 4.563, 5.935], [8.556, 7.456, 10.858], [10.44, 6.802, 5.944], [1.561, 3.447, 11.538], [10.389, 5.257, 6.417], [0.839, 0.296, 13.41], [3.793, 6.082, 8.554], [9.957, 0.758, 12.666], [9.656, 3.932, 10.309], [6.141, 2.16, 11.605], [3.939, 5.173, 5.441], [8.042, 10.459, 7.932], [7.034, 8.044, 7.808], [0.086, 0.824, 7.868], [4.993, 6.322, 7.51], [9.786, 8.22, 6.303], [7.77, 4.099, 6.925], [8.261, 8.862, 10.092], [9.235, 4.966, 9.144], [4.617, 0.564, 9.676], [6.305, 4.276, 6.266], [5.329, 0.082, 6.547], [10.584, 4.129, 11.676], [7.97, 1.132, 6.82], [10.423, 5.112, 8.052], [2.401, 7.994, 11.371], [10.154, 6.941, 14.569], [6.606, 8.97, 15.371], [6.159, 7.421, 23.229], [7.828, 0.568, 17.098], [9.09, 4.59, 15.723], [10.015, 7.353, 19.598], [9.188, 9.601, 14.791], [4.315, 8.831, 17.267], [8.922, 2.17, 21.467], [2.202, 9.167, 22.855], [4.788, 0.418, 21.756], [5.179, 1.845, 17.428], [10.036, 3.92, 21.756], [6.873, 5.059, 15.444], [6.2, 5.664, 21.273], [5.741, 5.575, 17.15], [10.144, 0.496, 19.652], [2.546, 5.12, 18.02], [8.601, 7.416, 23.281], [3.349, 0.418, 23.28], [3.673, 5.668, 21.468], [8.672, 1.787, 14.71], [0.908, 7.42, 23.227], [10.648, 3.98, 19.547], [6.159, 3.917, 23.231], [0.952, 9.166, 21.27], [3.35, 3.917, 23.283], [2.201, 5.667, 22.855], [8.601, 0.417, 23.279], [7.454, 9.166, 22.856], [7.614, 1.95, 12.235], [2.202, 2.165, 22.855], [4.731, 7.269, 19.639], [0.95, 5.668, 21.269], [4.582, 0.313, 19.669], [6.08, 5.734, 19.104], [2.077, 10.397, 18.752], [3.672, 2.169, 21.467], [8.924, 9.167, 21.466], [8.921, 5.669, 21.465], [1.147, 5.876, 19.093], [8.102, 5.204, 18.498], [2.029, 7.753, 19.108], [1.568, 4.837, 15.374], [8.6, 3.919, 23.283], [6.2, 2.16, 21.273], [5.716, 7.683, 16.59], [0.949, 2.159, 21.271], [3.579, 5.374, 14.146], [7.184, 3.282, 16.609], [7.452, 2.166, 22.857], [3.685, 9.018, 19.064], [8.791, 7.307, 17.902], [8.277, 8.025, 14.293], [0.702, 2.106, 19.07], [9.577, 0.542, 16.0], [4.787, 3.919, 21.759], [4.27, 2.161, 19.024], [3.35, 7.417, 23.281], [6.2, 9.165, 21.273], [6.909, 7.602, 18.387], [10.038, 0.418, 21.754], [7.453, 5.667, 22.857], [3.672, 9.168, 21.466], [0.909, 3.92, 23.225], [4.788, 7.42, 21.756], [6.16, 0.419, 23.229], [0.909, 0.418, 23.227], [7.891, 6.954, 16.065], [0.528, 9.236, 19.116], [9.811, 9.064, 17.519], [10.038, 7.418, 21.754], [6.626, 1.593, 16.496], [3.578, 3.474, 15.274], [4.945, 6.203, 12.29], [0.825, 0.776, 14.962], [0.56, 7.235, 12.876], [4.795, 2.51, 14.217], [8.802, 3.8, 17.449], [5.805, 1.104, 14.999], [2.866, 8.578, 13.04], [1.079, 9.173, 13.282], [5.637, 9.882, 14.102], [10.014, 2.38, 17.467], [2.536, 3.851, 16.724], [2.475, 2.508, 18.104], [10.512, 6.126, 17.339], [6.522, 8.517, 12.936], [4.99, 3.967, 19.586], [10.522, 5.609, 15.615], [7.276, 6.186, 13.666], [5.887, 3.739, 11.211], [5.802, 4.032, 14.229]]}, "run_times": ["melt and quench of 2 cells with the learned potential PET-MAD, 64 runs (165 atoms): 2,608 to 5,691 s each on 4 vCPUs (AMD EPYC, Intel Xeon).", "r²SCAN relaxation, 128 runs (165 atoms): 103 to 816 s each on 16 vCPUs (AMD EPYC, Intel Xeon).", "HSE06 single point, 4 runs (165 atoms): 396 to 759 s each on 16 vCPUs (AMD EPYC)."]}